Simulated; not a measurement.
{"formula": "ZnInGaO4", "space_group": "R3m", "property": "point defect", "of": {"defect": "Ag on Zn's site"}, "method": {"name": "r²SCAN supercell at one k-point, searched from several starting structures in PBEsol, corrected for its size, and set against HSE06's band edges, with the energies of the states that are stable or nearly so from a larger supercell of 175 atoms", "program": "VASP 6.6.1, with our DFT code for the band edges and the permittivity, and pydefect 0.10.1 for the correction", "known_error": "Twenty-four acceptors' levels were 0.26 eV from measured ones on average, and mostly too deep; formation energies were 0.5 eV off for Schottky and Frenkel pairs, nearly all in halides, and a like calculation of neutral oxygen vacancies was 0.8 eV off; those tests had no larger supercell, with which 21 acceptors' error fell from 0.22 to 0.16 eV."}, "notes": ["Charges from +3 to −3 were calculated, in a supercell of 63 atoms whose images lie 9.9 Å apart. There, at one mean-value k-point, away from Γ, VASP relaxed 29 defect structures with PBEsol, and then, with r²SCAN, the best at each charge that the defect held. A relaxation stops, often at its first step in the second functional, once it is predicted to gain under 4 meV more in the first or 8 meV in the second, and that gain is counted. One that runs out of steps may have up to 50 meV left. The size correction (after Kumagai and Oba) uses a static permittivity of 9.4 to 13.0 by axis.", "Where Ag has a partly filled d or f shell, its levels are less sure, since r²SCAN misplaces such a shell.", "O₂ is taken as no richer than at 1000 K and 1 bar, and all else is at 0 K.", "Each charge's spin was chosen at a k-point that splits degenerate levels, and in PBEsol unless another came close there, so a higher one may be the true one. Only the nearest neighbours are listed, so longer bonds may be left out. HSE06 often makes so wide a gap too narrow, by a few tenths of an eV or, in the widest, by over 2 eV, so levels may lie further from one edge or both than is given, and one just inside the true gap may be missed. The edges' error also passes into the formation energies of charged states, and of those with a shallow or localised carrier.", "The remaining notes are on the crystal's structure and ground state.", "The gap of an oxide of Zn, Cd, In or tetravalent Sn in r²SCAN is often half the real one."], "caution": "Some of these results are doubtful; see the notes after them.", "structure": {"cell": {"a": 3.311, "c": 25.764}, "sites": [["Zn", "3a", 0, 0, 0], ["In", "3a", 0, 0, 0.2157], ["Ga", "3a", 0, 0, 0.4316], ["O", "3a", 0, 0, 0.0977], ["O", "3a", 0, 0, 0.3553], ["O", "3a", 0, 0, 0.5074], ["O", "3a", 0, 0, 0.9235]], "relaxed_in": "r²SCAN", "starting_structure": "a calculated one from the Materials Project"}, "values": {"host_band_gap_eV": 3.01, "stable_charges": null, "transition_levels": [{"charges": "+1/0", "above_valence_band_eV": null, "below_conduction_band_eV": null}, {"charges": "0/-1", "above_valence_band_eV": 2.38, "below_conduction_band_eV": 0.63}], "formation_energy_with_fermi_level_at_valence_band_top_eV": {"+1": null, "0": 1.87, "-1": 4.25}, "formation_energy_with_fermi_level_in_mid_gap_eV": 1.87, "growth_for_these_energies": {"favours_the_defect": "most", "chemical_potentials_from_elements_at_0_K_eV": {"Ag": 0.0, "Zn": -2.17}, "in_equilibrium_with": ["the phases into which the crystal would decompose, in its place", "elemental Ag", "O₂ gas at 1000 K and 1 bar", "solid ZnO from the Materials Project"]}, "unpaired_electrons": {"+1": 0, "0": 1, "-1": 0}}, "ground_state": {"method": "r²SCAN", "program": "our DFT code", "energy_above_hull_meV_per_atom": 22, "magnetic_order": "none"}, "notes_on_the_results": {"notes": ["Aligned by the mean electrostatic potential, HSE06's valence-band top lies 0.96 eV below r²SCAN's, and its conduction-band bottom 0.29 eV above r²SCAN's, whose gap is 1.76 eV with the supercell's settings. Unless it is said below, a deep level stays put while those edges move, so its depth changes by that edge's shift.", "With r²SCAN, VASP also relaxed the states that are stable or nearly so in a larger supercell, of 175 atoms whose images lie 12.8 Å apart, and corrected them likewise. That changed their energies by −0.03 eV at +1, −0.02 eV at 0 and −0.05 eV at −1. The results include those changes, while the structures, the relaxation that follows a capture and any other state's energy are the first cell's. Counting from the valence-band top, the first cell alone gave (+1/0) at 1.32 eV; (0/−1) at 2.41 eV. Not all of that is settled.", "At a charge of −1, it has 5 O at 2.15 to 2.60 Å, where Zn had 5 O at 1.97 to 2.52 Å. At a charge of 0, with one unpaired electron and 45% of the atoms' spin on one Ag, it has 5 O at 2.08 to 2.24 Å, where Zn had 4 O at 1.99 Å. At a charge of +1, it has 5 O at 2.00 to 2.18 Å, where Zn had 4 O at 1.99 Å.", "These energies put the crystal 22 meV per atom above its competing phases of other formulas, which is within the functional's error, so it is taken as level with them, which narrows the chemical potentials' range or fixes them.", "The following capture's numbers are only for information, and aren't settled, since the energy of one of its two charges isn't. At a charge of +1 the defect can capture an electron from the conduction-band bottom, which frees 1.68 eV. The atoms then move, by 1.5 amu^½ Å in mass-weighted distance, and give 0.77 eV to phonons, so the emission peaks at 0.91 eV. Of that relaxation, 0.31 eV is the correction for the cell's size, mostly for the ions' polarisation beyond it. The motion and its forces are only those within the cell. By the forces that set off that motion, the phonons' mean energy is 63 meV, and so the Huang–Rhys factor is 12. That makes the band 0.52 eV wide at half its height in the cold, and 0.57 eV at 300 K. The two states' parabolas cross 0.27 eV up, which is the classical barrier to capture without light. Any error in HSE06's gap passes into these energies. Stiff modes rule the phonons' mean energy, so the Huang–Rhys factor is a lower bound. This isn't the light of a transition within Ag's own d or f shells, which wasn't calculated. In our tests in GaN, this method's emission peaks were 0.15 to 0.9 eV too low.", "This method gives each carrier all of its band edge's move from r²SCAN to HSE06, or none of it, though a carrier may really take a part. Carriers that several atoms near the defect share, or that spread widely only in the larger supercell, are given none, which may leave the calculated state too low at a charge of +3, +2 and +1. Carriers in a wide orbital are given all of it, which raises the calculated state by 1.0 eV at a charge of +2, and may be too much. So the energy at a charge of +3, +2 or +1 turns on that, and isn't settled. That leaves the list of stable charges and the level (+1/0) unsettled.", "These numbers aren't settled, and are only for information. The charges that came out stable are +1, 0 and −1. With the Fermi level at the valence-band top, the formation energy came out at 1.58 eV at a charge of +3, 0.98 eV at +2 and 0.54 eV at +1. Counted from the valence-band top, the runs put the level (+1/0) at 1.33 eV.", "This defect has no settled list of stable charges in r²SCAN, so the functionals aren't compared on those, or on whether it has donor or acceptor levels. The one level that can be compared is (0/−1): r²SCAN and HSE06 put it 79% and 70% of the way up their gaps, and differ by 9% of the gap. Levels that aren't settled in r²SCAN are left out of this comparison, and the functionals may differ more on those. These results aren't independent: the hybrid starts from r²SCAN's structures and spins and tries no other charge, and r²SCAN takes HSE06's band edges. The defect wasn't calculated in DD-RSH-CAM."]}, "run_times": {"this_property": ["Our DFT code, r²SCAN single point (7 atoms, 121 k-points): 4 s on 4 vCPUs (AMD EPYC).", "Our DFT code, HSE06 single point with band energies (7 atoms, 121 k-points, bands at 3 k-points): 31 s on 16 vCPUs (AMD EPYC).", "Our DFT code, r²SCAN single point with band energies (7 atoms, 432 k-points, bands at 4 k-points): 5 s on 4 vCPUs (AMD EPYC).", "Our DFT code, r²SCAN DFPT Γ-point phonons, permittivity and Born charges with their ground state (7 atoms, 256 k-points, further k-points of its own for the field's response): 15 s on 16 vCPUs (AMD EPYC).", "pydefect, finite-size charge corrections, 35 runs: 2 to 3 s each on 4 vCPUs, summing to 76 s.", "Its runs, timed or not, include those on the perfect crystal, and any on an element, but not those behind its hull of competing phases."]}}